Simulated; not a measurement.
{"formula": "BiV5O10", "space_group": "P1", "property": "band gap", "method": {"name": "HSE06, without phonons or spin–orbit coupling, but for the values that name the coupling", "program": "dft", "known_error": "In our tests on seven magnetic oxides of Ti or V, HSE06's gap was 0.9 to 2.2 eV wider than the measured one."}, "notes": ["Those differ slightly, which adds to the error of any difference between the runs, and can by itself fail a check.", "Whether the gap is direct is left open, since the calculated cell is nearly 5 copies of a smaller one, whose bands it folds together.", "HSE06 can hold up moments and open a false gap in a compound that is really a metal, as many with one d electron or a mixed valence are.", "That is with the moments along c, and is only an estimate, since a magnet's band edges may be other states in the two methods.", "The remaining notes are on the crystal's structure and ground state.", "r²SCAN+U can choose the wrong magnetic order, or give one to a crystal that really has none."], "caution": "The crystal's structure or ground state is in some doubt; see the notes after the results.", "values": {"band_gap_eV": 0.91, "gap_type": null, "least_direct_gap_eV": null, "band_gap_with_spin_orbit_eV": 0.94, "sizes_of_the_largest_moments_within_atomic_spheres_μB": {"V": 1.45}}, "structure": {"cell": {"a": 9.852, "b": 9.835, "c": 10.271, "alpha": 118.68, "beta": 118.71, "gamma": 89.98}, "sites": [["Bi", "1a", 0, 0, 0], ["Bi", "1a", 0.1965, 0.202, 0.4147], ["Bi", "1a", 0.4178, 0.4291, 0.8575], ["Bi", "1a", 0.6216, 0.6424, 0.2739], ["V", "1a", 0.0409, 0.5759, 0.4357], ["V", "1a", 0.0493, 0.2483, 0.8344], ["V", "1a", 0.1652, 0.9928, 0.6426], ["V", "1a", 0.1813, 0.6639, 0.0384], ["V", "1a", 0.2412, 0.7699, 0.8326], ["V", "1a", 0.2537, 0.4449, 0.232], ["V", "1a", 0.3668, 0.1885, 0.0388], ["V", "1a", 0.3793, 0.8594, 0.4389], ["V", "1a", 0.4364, 0.9745, 0.2319], ["V", "1a", 0.4555, 0.6438, 0.6358], ["V", "1a", 0.5726, 0.3908, 0.4435], ["V", "1a", 0.5768, 0.0587, 0.8342], ["V", "1a", 0.6379, 0.1684, 0.6356], ["V", "1a", 0.6557, 0.8481, 0.0386], ["V", "1a", 0.7673, 0.5848, 0.8325], ["V", "1a", 0.7794, 0.2563, 0.2303], ["V", "1a", 0.8414, 0.3777, 0.0407], ["V", "1a", 0.8538, 0.051, 0.4417], ["V", "1a", 0.9648, 0.7868, 0.234], ["V", "1a", 0.9801, 0.4646, 0.6348], ["O", "1a", 0.0172, 0.6552, 0.6324], ["O", "1a", 0.0126, 0.3648, 0.4277], ["O", "1a", 0.0493, 0.7577, 0.4371], ["O", "1a", 0.0563, 0.0245, 0.4328], ["O", "1a", 0.0628, 0.45, 0.2346], ["O", "1a", 0.157, 0.2035, 0.0281], ["O", "1a", 0.1552, 0.7814, 0.2364], ["O", "1a", 0.1763, 0.4679, 0.0334], ["O", "1a", 0.2046, 0.8693, 0.0367], ["O", "1a", 0.2179, 0.5687, 0.8405], ["O", "1a", 0.2509, 0.9623, 0.8332], ["O", "1a", 0.2585, 0.2249, 0.8376], ["O", "1a", 0.2709, 0.6458, 0.6289], ["O", "1a", 0.3467, 0.9851, 0.6333], ["O", "1a", 0.3635, 0.4107, 0.4318], ["O", "1a", 0.3725, 0.6784, 0.4376], ["O", "1a", 0.3999, 0.06, 0.4285], ["O", "1a", 0.4231, 0.7741, 0.2456], ["O", "1a", 0.4497, 0.1598, 0.2435], ["O", "1a", 0.4618, 0.4232, 0.2403], ["O", "1a", 0.4644, 0.8503, 0.0386], ["O", "1a", 0.5582, 0.1824, 0.0387], ["O", "1a", 0.5622, 0.6138, 0.8388], ["O", "1a", 0.5693, 0.8763, 0.8344], ["O", "1a", 0.6017, 0.9767, 0.6368], ["O", "1a", 0.6071, 0.2664, 0.843], ["O", "1a", 0.6407, 0.3625, 0.6355], ["O", "1a", 0.649, 0.6149, 0.6366], ["O", "1a", 0.6698, 0.0537, 0.4337], ["O", "1a", 0.7476, 0.3782, 0.4306], ["O", "1a", 0.7658, 0.8161, 0.2442], ["O", "1a", 0.7773, 0.0796, 0.2402], ["O", "1a", 0.8089, 0.4641, 0.2401], ["O", "1a", 0.8112, 0.167, 0.0319], ["O", "1a", 0.8421, 0.555, 0.0329], ["O", "1a", 0.8556, 0.8183, 0.0341], ["O", "1a", 0.871, 0.2545, 0.8386], ["O", "1a", 0.9478, 0.5787, 0.8364], ["O", "1a", 0.9772, 0.2728, 0.6379], ["O", "1a", 0.9719, 0.0185, 0.6331]], "relaxed_in": "r²SCAN+U (U = 1 eV on V)", "starting_structure": "a calculated one from the Materials Project"}, "ground_state": {"method": "r²SCAN+U", "program": "dft", "energy_above_hull_meV_per_atom": 9, "band_gap_eV": 0.13, "band_gap_with_spin_orbit_eV": 0.16, "magnetic_order": "ferromagnetic"}, "notes_on_the_results": {"notes": ["The gap with spin–orbit coupling is HSE06's, plus the 0.03 eV that the coupling adds to the gap in r²SCAN+U on this structure.", "The coupling changes the ground state's gap, and its direct gaps on average, by so little that the bands are taken not to be inverted by it.", "The remaining notes are on the crystal's structure and ground state.", "The ground state's band edges weren't searched for again with spin–orbit coupling, so its gap with that may be too wide."]}, "run_times": {"this_property": ["HSE06 single point with band energies, 2 runs (64 atoms, 8 k-points, spin-polarised): 5.8 min (bands at 7 k-points) and 11 min (bands at 5 k-points) on 32 vCPUs (AMD EPYC).", "PBEsol+U single point (64 atoms, 8 k-points, spin-polarised): 1.9 min on 4 vCPUs (Intel Xeon 6975P-C).", "PBEsol+U single point (64 atoms, 8 k-points, spin-polarised): 21 s on 16 vCPUs (AMD EPYC).", "PBEsol+U search for the lowest filling of the orbitals (64 atoms, 8 k-points, spin-polarised, light settings): 4.7 min on 16 vCPUs (AMD EPYC).", "HSE06 single point with band energies (64 atoms, 8 k-points, bands at 5 k-points, spin-polarised): 33 min on 32 vCPUs (AMD EPYC).", "Together these used 28 vCPU-hours."]}}